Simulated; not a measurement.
{"material": "amorphous Hf₅₄Al₁₉Si₁₉Sr₈ oxide", "family": "amorphous high-κ oxides", "design": {"base": "Hf", "second": "Si", "second_percent": 19, "third": "Al", "third_percent": 19, "fourth": "Sr", "fourth_percent": 8, "nitrogen": 0}, "nominal_atomic_percent": {"Al": 6.73, "Hf": 19.12, "O": 64.6, "Si": 6.73, "Sr": 2.83}, "method": "One cell of this glass, which learned potentials quenched from the melt and DFT then relaxed. One cell's values scatter about the glass's. Springs kept the hot anions from pairing. So fast a quench leaves more disorder than a real glass has, and the composition may really crystallise or unmix. VASP then calculated the cells in r²SCAN+rVV10 at one k-point, without spin. A cell counts as relaxed if no force is over 0.15 eV/Å. A learned potential proposes how the ions follow a strain or a field, and directions in which it slides are pinned. That can leave one cell's modulus a fifth too high. The moduli are Voigt's averages, an upper bound. Neighbours are counted within 1.32 times the cation's usual distance to its three nearest anions, and their means are over the cations. The mean bond length averages each kind of bond's median. The formation energy is from the elements' crystals and molecules, whose runs had their own cutoff and k-meshes, with no correction. The electrons' responses are plain r²SCAN's. The spectrum is of independent electrons on a finer mesh, with the empty bands raised by HSE06's shift. Tauc's line is fitted where α is 30,000 to 200,000 per cm, and no gap is given where it ends well below the cells' lowest transitions. The index is at 633 nm, from ε∞ in a finite field, with that spectrum's dispersion.", "check_against_measurements": {"summary": "Against measurements on dense films and bulk glasses of oxides and oxynitrides, this method's mean error, and its root-mean-square error in a change, were: density 1% low and 5% (45 cases); Young's modulus 18% low and 21% (29 cases); index 1% high and 3% (34 cases); dielectric constant κ 3% low and 37% (76 cases); Tauc gap 13% low and 23% (31 cases, and 1 with no value). Over amorphous materials of all sorts, they were 1% high and 2% for 50 bond lengths, and 1% high and 13% for 53 coordination numbers. No formation energy or thermal conductivity was compared.", "properties": {"density": {"bar": "met", "least_change_taken_as_resolved": "12%"}, "Young's modulus": {"bar": "missed, with an error in a change of 21% (23% among films), against a bar of 11% and 64% for predicting no change", "least_change_taken_as_resolved": "26%"}, "refractive index": {"bar": "missed, with an error in a change of 4.1% among films, against a bar of 3.5% and 19% for predicting no change", "least_change_taken_as_resolved": "7%"}, "dielectric constant κ": {"bar": "missed, with an error in a change of 37% (45% among films), against a bar of 15% and 90% for predicting no change", "least_change_taken_as_resolved": "57%"}, "Tauc gap": {"bar": "missed, with an error in a change of 23%, against a bar of 9% and 39% for predicting no change", "least_change_taken_as_resolved": "26%"}, "mean bond length": {"bar": "missed, with an error in a change of 2.7% among films, against a bar of 2% and 22% for predicting no change", "least_change_taken_as_resolved": "4%"}, "mean coordination number": {"bar": "missed, with an error in a change of 13% (15% among films), against a bar of 10% and 69% for predicting no change", "least_change_taken_as_resolved": "17%"}}}, "atoms_in_the_cell": {"Al": 6, "Hf": 19, "O": 64, "Si": 7, "Sr": 3}, "density_g_per_cm3": 6.461, "mean_coordination": 5.543, "mean_bond_length_angstrom": 2.044, "formation_energy_ev_per_atom": -3.47, "failures": ["It gave no elastic constants. They came out unstable, which this method's noise can cause."], "structure_from_the_learned_potential": {"cubic_cell_side_angstrom": 10.92, "positions_angstrom": {"Al": [[6.929, 1.621, 3.691], [3.695, 0.721, 1.166], [2.444, 9.027, 10.757], [9.014, 3.697, 4.646], [2.134, 3.897, 9.354], [5.878, 6.725, 1.821]], "Hf": [[9.143, 7.182, 3.579], [5.231, 8.213, 8.966], [6.691, 9.855, 1.127], [7.088, 4.906, 7.208], [8.919, 1.428, 1.518], [10.849, 5.389, 6.708], [2.651, 6.593, 8.054], [0.965, 7.802, 4.978], [1.737, 2.28, 6.996], [3.625, 1.199, 4.421], [0.622, 10.506, 6.717], [6.467, 1.652, 6.676], [4.034, 9.438, 6.248], [9.287, 2.757, 7.79], [8.541, 4.59, 1.721], [6.463, 2.314, 10.209], [3.81, 0.715, 9.088], [4.075, 8.751, 2.924], [8.929, 10.325, 4.119]], "O": [[7.325, 3.329, 8.593], [10.121, 6.804, 5.456], [10.507, 1.057, 0.336], [2.174, 0.418, 7.807], [2.148, 4.988, 3.124], [4.664, 1.59, 10.885], [9.689, 6.363, 1.146], [0.145, 7.515, 3.192], [9.877, 2.991, 9.649], [4.245, 5.257, 4.882], [6.73, 8.633, 7.426], [7.883, 8.343, 0.329], [5.543, 3.603, 6.532], [0.58, 6.943, 8.191], [0.803, 8.443, 10.423], [5.983, 8.373, 2.332], [3.049, 2.577, 8.593], [5.855, 9.589, 10.247], [2.84, 10.752, 10.724], [3.563, 4.914, 7.463], [0.931, 3.963, 7.927], [5.339, 2.118, 3.964], [6.924, 6.393, 5.924], [1.997, 9.022, 6.36], [3.443, 10.096, 4.293], [4.777, 0.542, 6.099], [8.083, 8.494, 5.021], [10.565, 3.67, 5.549], [8.823, 8.997, 2.686], [10.772, 1.44, 7.244], [2.419, 5.53, 9.785], [10.577, 9.452, 8.207], [7.946, 3.291, 5.998], [4.352, 6.399, 2.556], [8.167, 2.877, 3.279], [10.233, 3.32, 1.368], [9.435, 7.483, 9.534], [9.385, 5.047, 3.553], [1.421, 3.088, 10.737], [10.611, 9.638, 5.14], [4.197, 7.59, 7.227], [1.685, 6.221, 6.11], [7.679, 2.989, 0.829], [3.118, 3.026, 5.604], [2.774, 8.503, 1.465], [9.081, 4.968, 7.591], [7.657, 0.559, 0.019], [3.291, 8.001, 9.582], [7.412, 0.355, 2.548], [5.451, 8.561, 5.081], [6.185, 6.104, 8.668], [4.372, 9.926, 8.175], [7.831, 5.635, 10.694], [2.889, 1.464, 2.534], [5.699, 1.295, 8.548], [9.948, 0.869, 3.189], [1.652, 1.052, 5.319], [8.178, 1.094, 7.636], [5.523, 6.75, 0.079], [7.504, 0.681, 5.091], [5.594, 4.13, 10.504], [4.793, 10.461, 1.87], [7.32, 6.018, 2.464], [2.82, 7.436, 4.104]], "Si": [[10.834, 2.596, 10.874], [6.224, 5.538, 10.193], [8.737, 7.047, 0.009], [3.323, 5.882, 3.715], [4.099, 4.243, 6.117], [10.871, 8.121, 9.096], [6.783, 8.02, 5.888]], "Sr": [[0.958, 2.786, 3.286], [1.361, 6.392, 1.201], [8.19, 10.019, 8.954]]}}, "structure_relaxed_by_dft": {"cubic_cell_side_angstrom": 10.898, "positions_angstrom": {"Al": [[6.931, 1.618, 3.682], [3.693, 0.721, 1.166], [2.431, 9.006, 10.749], [8.982, 3.691, 4.631], [2.179, 3.924, 9.324], [5.868, 6.708, 1.83]], "Hf": [[9.114, 7.161, 3.554], [5.229, 8.195, 8.966], [6.68, 9.835, 1.133], [7.074, 4.901, 7.196], [8.919, 1.426, 1.489], [10.83, 5.379, 6.687], [2.632, 6.611, 8.025], [0.948, 7.786, 4.955], [1.737, 2.267, 7.011], [3.614, 1.188, 4.434], [0.628, 10.485, 6.702], [6.432, 1.648, 6.62], [4.006, 9.397, 6.243], [9.269, 2.754, 7.756], [8.521, 4.568, 1.716], [6.461, 2.306, 10.17], [3.824, 0.693, 9.074], [4.073, 8.732, 2.932], [8.919, 10.303, 4.089]], "O": [[7.331, 3.346, 8.589], [10.094, 6.794, 5.433], [10.534, 1.07, 0.33], [2.197, 0.391, 7.777], [2.129, 4.981, 3.147], [4.682, 1.567, 10.87], [9.659, 6.347, 1.14], [0.137, 7.502, 3.166], [9.883, 2.996, 9.614], [4.237, 5.25, 4.897], [6.722, 8.617, 7.403], [7.83, 8.309, 0.303], [5.522, 3.603, 6.554], [0.559, 6.94, 8.147], [0.794, 8.428, 10.391], [5.974, 8.355, 2.329], [3.048, 2.555, 8.6], [5.822, 9.599, 10.237], [2.837, 10.728, 10.715], [3.527, 4.897, 7.478], [0.952, 3.971, 7.907], [5.364, 2.122, 4.067], [6.92, 6.378, 5.893], [1.974, 8.962, 6.392], [3.41, 10.069, 4.299], [4.751, 0.514, 6.095], [8.07, 8.488, 4.994], [10.514, 3.643, 5.561], [8.785, 8.984, 2.644], [10.758, 1.425, 7.251], [2.397, 5.567, 9.763], [10.532, 9.443, 8.184], [7.91, 3.278, 5.972], [4.346, 6.384, 2.569], [8.156, 2.874, 3.257], [10.217, 3.328, 1.352], [9.401, 7.454, 9.502], [9.379, 5.031, 3.544], [1.447, 3.138, 10.724], [10.597, 9.621, 5.117], [4.212, 7.561, 7.216], [1.682, 6.199, 6.082], [7.661, 2.98, 0.816], [3.107, 3.014, 5.611], [2.771, 8.471, 1.47], [9.063, 4.958, 7.56], [7.665, 0.557, 0.003], [3.286, 8.009, 9.557], [7.405, 0.363, 2.531], [5.434, 8.54, 5.059], [6.17, 6.098, 8.649], [4.381, 9.893, 8.154], [7.796, 5.603, 10.675], [2.908, 1.473, 2.544], [5.689, 1.306, 8.509], [9.939, 0.879, 3.176], [1.646, 1.041, 5.318], [8.142, 1.102, 7.604], [5.5, 6.733, 0.086], [7.511, 0.66, 5.069], [5.552, 4.104, 10.466], [4.788, 10.448, 1.896], [7.315, 6.012, 2.471], [2.816, 7.428, 4.116]], "Si": [[10.846, 2.614, 10.839], [6.188, 5.515, 10.17], [8.7, 7.02, 10.898], [3.315, 5.874, 3.728], [4.081, 4.236, 6.131], [10.829, 8.109, 9.07], [6.772, 8.005, 5.864]], "Sr": [[0.947, 2.769, 3.29], [1.354, 6.35, 1.186], [8.162, 10.016, 8.921]]}}, "run_times": ["melt and quench on the learned potential PET-MAD-S 1.6 (with VASP's single points, to correct its pressure), 6 runs (99 to 101 atoms): 2,920 to 3,459 s each on 4 vCPUs (Intel Xeon).", "r²SCAN+rVV10 relaxation in VASP, 6 runs (99 to 101 atoms): 426 to 1,482 s each on 16 vCPUs (AMD EPYC).", "r²SCAN response to a field in VASP, 4 runs (99 to 101 atoms): 1,143 to 1,814 s each on 16 vCPUs (AMD EPYC).", "r²SCAN+rVV10 force constants in VASP, 4 runs (99 to 101 atoms): 623 to 901 s each on 16 vCPUs (AMD EPYC).", "r²SCAN+rVV10 elastic constants in VASP, 5 runs (99 to 101 atoms): 956 to 3,955 s each on 16 vCPUs (AMD EPYC).", "HSE06 levels in VASP, 4 runs (99 to 101 atoms): 182 to 245 s each on 16 vCPUs (AMD EPYC).", "r²SCAN optical spectrum in VASP, 4 runs (99 to 101 atoms): 445 to 863 s each on 16 vCPUs (AMD EPYC).", "r²SCAN+rVV10 elastic constants in VASP, with no result: 1,862 s on 16 vCPUs (AMD EPYC)."]}